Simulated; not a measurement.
{"formula": "Sr2Rh2Ir", "space_group": "Immm", "property": "orbital make-up of the electronic states", "method": {"name": "r²SCAN, with Löwdin's projections of the states", "program": "our DFT code", "known_error": "In our tests on 61 crystals, our DFT code and VASP agreed within 0.05 eV on a centre and 1 point on a share nine times in ten, but another choice of orbitals often changes a share by 10 to 60% of itself, and typically moves a centre by 0.1 eV, or by 0.3 for an early metal's d and 0.7 for a metal's p."}, "notes": ["Our DFT code projects the states on free atoms' orbitals, made orthogonal by Löwdin's method, and our own script averages over energy, so counts and shares are approximate.", "A shell's centre is the mean energy of the middle 80% of its filled states, over all its element's atoms, and its marks are the means around their 10% and 90% points. Its count includes its share of the bonds, so a formally empty shell has one too.", "Energies are from the Fermi level, and states are counted down to −12 eV. A shell may have gaps between its marks, so its centre is a mean and needn't be a level. Weight in a distant band can pull a mark far out, and the centre too.", "Densities of states are of both spins, and are converged to about 5%, except beside narrow peaks and in dips. Those at the Fermi level are averaged over about 0.1 eV, so beside a steep edge they take in its tail.", "The rest of the states lies in shells that aren't named, such as most elements' outer s, or in no orbital, as between the atoms. Most metals' empty p shells aren't projected on, so their neighbours' counts and shares take in part of that weight.", "The empty d shell of Sr is projected on for the shares, and not for the counts.", "The d shell of Sr is wide enough to take in part of the neighbours' states, so its weight at the Fermi level can be too high.", "These states are calculated without spin–orbit coupling, which would split Ir 5d.", "The remaining notes are on the crystal's structure and ground state.", "The magnetic orders were compared without spin–orbit coupling, which is strong on Rh, and can change which is lowest.", "r²SCAN can give a metal moments that are too large, or that the real one lacks, and can choose the wrong order."], "caution": "The crystal's structure or ground state is in some doubt; see the notes after the results.", "values": {"filled_shells": {"Rh 4d": {"electrons_per_atom": 8.5, "centre_eV": -2.45, "lower_mark_eV": -4.2, "upper_mark_eV": -0.8}, "Ir 5d": {"electrons_per_atom": 8.2, "centre_eV": -2.38, "lower_mark_eV": -4.1, "upper_mark_eV": -0.7}}, "states_at_the_fermi_level_per_eV_per_atom": 0.55, "mean_states_per_eV_per_atom_in_ranges_from_the_fermi_level": {"−1.5 to 0 eV": 0.99, "−0.3 to 0 eV": 0.55, "0 to 0.3 eV": 0.68, "0 to 1.5 eV": 0.62}, "shares_at_the_fermi_level_percent": {"Rh 4d": 45, "Ir 5d": 27, "Sr 4d": 13, "the rest": 15}, "states_at_the_fermi_level_per_eV_per_atom_of_its_element": {"Sr 4d": 0.18, "Rh 4d": 0.62, "Ir 5d": 0.74}}, "structure": {"cell": {"a": 4.506, "b": 5.189, "c": 9.582}, "sites": [["Sr", "4i", 0, 0, 0.3039], ["Rh", "4g", 0, 0.2569, 0], ["Ir", "2b", 0, 0.5, 0.5]], "relaxed_in": "r²SCAN", "starting_structure": "a calculated one from the Alexandria database"}, "ground_state": {"method": "r²SCAN", "program": "our DFT code", "energy_above_hull_meV_per_atom": 37, "magnetic_order": "antiferromagnetic", "kind_of_order_is_decided_in_this_method": false}, "notes_on_the_results": {"notes": ["Within 1.5 eV of the Fermi level the density of states, per eV and atom and averaged over about 0.1 eV, is highest (1.59) at the lower end of that range. Within 1.5 eV of the Fermi level it is lowest (0.44) at +0.80 eV.", "The remaining notes are on the crystal's structure and ground state.", "The magnetic order is undecided, since the lowest states are too close to rank with confidence."]}, "run_times": {"this_property": ["Our DFT code, r²SCAN single point with density of states, 2 runs (10 atoms, 224 k-points, 1,365-point k-mesh for the density of states, spin-polarised): 51 to 68 s each on 16 vCPUs (Intel Xeon).", "Of these, the runs added for the analysis of the shells (methods run: r²SCAN) used 18 vCPU-minutes.", "Of these, the runs added for the analysis of the Fermi level (methods run: r²SCAN) used 14 vCPU-minutes.", "A calculation may also rest on runs that weren't added for it."]}}